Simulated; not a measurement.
{"formula": "Ti4Zn5", "space_group": "I4/mmm", "property": "electric field gradients and quadrupole couplings", "method": {"name": "r²SCAN", "program": "dft", "known_error": "In our tests on 74 crystals, none a known magnet or with a U, 83 quadrupole couplings lay typically 10% from the measured ones, but small ones can be far off, and in four salts with nearly degenerate d orbitals Fe's Mössbauer splittings were mostly 1.6 to 3 times too large."}, "notes": ["The gradients are for atoms at rest. Vzz is the tensor's principal value of largest size. A coupling is the size of eQVzz/h, for the isotope's tabulated quadrupole moment Q (Stone, IAEA, INDC(NDS)-0833, 2021). A site's number counts its element's sites in the structure's order.", "The gradients are those of the magnetic state, whose order, uneven filling of the orbitals or slight distortion can give a site a gradient or an asymmetry that the structure's symmetry forbids. Where it makes a site's atoms differ, the largest is given. An NQR line leaves out the hyperfine field of that order, which would split it."], "caution": "Some of these results are doubtful; see the notes after them.", "structure": {"cell": {"a": 8.422, "c": 3.897}, "sites": [["Ti", "8i", 0.3277, 0, 0], ["Zn", "2a", 0, 0, 0], ["Zn", "8h", 0.3351, 0.3351, 0]], "relaxed_in": "r²SCAN", "starting_structure": "a calculated one from the Alexandria database"}, "values": {"sites": {"Ti": {"Vzz_1e21_V_per_m2": 2.48, "asymmetry": 0.67, "isotope": "49Ti", "quadrupole_coupling_size_MHz": 14.8, "highest_NQR_line_MHz": 3.03}, "Zn1": {"Vzz_1e21_V_per_m2": 5.65, "asymmetry": 0.02, "Vzz_axis": "along c", "isotope": "67Zn", "quadrupole_coupling_size_MHz": 16.7, "highest_NQR_line_MHz": 5.0}, "Zn2": {"Vzz_1e21_V_per_m2": 2.69, "asymmetry": 0.9, "Vzz_axis": "at right angles to c", "isotope": "67Zn", "quadrupole_coupling_size_MHz": 7.95, "highest_NQR_line_MHz": 2.14}}}, "ground_state": {"method": "r²SCAN", "program": "dft", "energy_above_hull_meV_per_atom": 86, "magnetic_order": "antiferromagnetic"}, "notes_on_the_results": {"notes": ["At Ti, a coarser mesh of k-points may change the gradient by up to a quarter, or by 0.04 × 10²¹ V/m² where it is small.", "Where the asymmetry is near 1, Vzz's sign and axis say little.", "The remaining notes are on the crystal's structure and ground state.", "Only some starts reach its moments, and DFT often gives such a metal moments that the real one lacks, so this one's may not be real.", "In its magnetic order, a distortion strains the crystal by up to 0.4% and shifts atoms by up to 0.01 Å, which is averaged out in the structure that is given."]}, "run_times": {"this_property": ["r²SCAN single point with electric field gradients, 2 runs (18 atoms, spin-polarised): 66 s (324 k-points) and 2.0 min (700 k-points) on 16 vCPUs (AMD EPYC)."]}}